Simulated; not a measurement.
{"stack_from_the_bottom_up": "NiAl(110) | one sheet of 2H-MoS2 | NiAl(110)", "subject": "The electrical resistance and the adhesion of a thin crystalline layer between two conductors, as at the floor of a via in a chip's wiring.", "series": ["Conductors on both sides of one sheet of 2H-MoS2 (what changes is the conductor, and with it the match of the lattices)", "Liners between two crystals of NiAl(110) (what changes is the liner, which is one sheet, a film of about 1 nm, or a few such films)"], "method": {"structure": "Plane-wave PAW r²SCAN+rVV10 in our DFT code, at 0 K, with a smooth cutoff centred on 480 eV and no spin–orbit coupling. The slab has 216 atoms and 104 Å², with vacuum beyond it and a dipole correction. Its crystals share one plane lattice, at which each bulk was relaxed along the normal. Each lead's outer planes keep that bulk's spacing, and the upper ones move as one block. The rest was relaxed with 8 k-points in the plane and 0.2 eV of Gaussian smearing, without spin.", "search": "The learned potentials PET-MAD-XS and PET-MAD proposed forms, in 405 relaxations and short anneals. Those varied each crystal's translation and twin, and the number of each lead's atoms at its face (by whole formula units), which come from or go to its bulk. 2 of 2 independent searches ended within 0.01 J/m² of PET-MAD's lowest. r²SCAN+rVV10 relaxed 7 forms, and the lowest that kept both leads' crystals whole is given. The faces, their terminations and orientation, and the repeat were chosen, and not searched. The interfaces were kept sharp, so mixing and reaction weren't tried.", "resistance": "Landauer transmission at zero bias between two semi-infinite perfect crystals, from plane-wave PAW DFT in our DFT code, in r²SCAN, PBEsol and LAK (the meta-GGA of Lebeda, Aschebrock and Kümmel), all on one structure. The junction's potential comes from a slab of 396 atoms, with about 15 Å or more of each crystal, k-points that span 38 Å or more, a Gaussian smearing of 0.1 eV and no search for lower electronic states. Each crystal's potential comes from a bulk run of its own. The plane waves fade out smoothly around 480 eV in r²SCAN, 360 eV in PBEsol and 570 eV in LAK. The conductance per area, G, is averaged over the electrons' energies at 300 K, with the atoms at rest, and is summed over 50 inequivalent k-points in r²SCAN, on a fixed mesh of 12×8. With G₁ and G₂ the perfect crystals' ballistic conductances, the specific resistance is 1/G − (1/G₁ + 1/G₂)/2, a formula that takes the arriving electrons' directions to be randomised. 1 fΩ m² is 10⁻¹⁵ Ω m².", "adhesion": "The work of adhesion parts two materials. A bare lead is left with a perfect, pure face, for which any atoms come from or go to its bulk, and a film stays on its other side. The stack has the same layers from both ends, so only its upper side was parted. Each half keeps the stack's plane lattice, and was shaken and relaxed by r²SCAN+rVV10, with no search for reconstructions. The energies are single points with 18 k-points and 0.15 eV of smearing, extrapolated to none, each with a search for lower electronic states, which tries other magnetic orders in r²SCAN+rVV10 only. rev-vdW-DF2 and vdW-DF-cx use r²SCAN+rVV10's structures, scaled evenly to their own mean volume of the two leads."}, "checks_and_errors": {"resistance": "This method missed its lab check. On sharp joins of 27 pairs of elemental metals, the main method differed from the resistances measured in cold, mostly sputtered multilayers by a factor of 1.8 on average, with 16 too high, and several off by over threefold. A magnet counted by a quarter of the sum of its two spins' resistances. Without the 4 pairs that mix most in those samples the mean factor was 1.6. Where two pairs' measurements differ by over 75%, it ordered them rightly 83% of the time. Through a layer of h-BN it was many orders of magnitude under the one measurement, whose transferred sheet may not have been in clean contact. We found no usable measurement for a conducting liner, a residue or a compound's join. As a second code, SIESTA with TBtrans repeated 88 of our smaller junctions in PBEsol, on the same structures and by the same formula. Of those, 53 had a liner or residue, and 81 were drawn at random. It gave no result on 2 more. It hadn't finished 2 more. Our DFT code's whole resistance differed from SIESTA's by a median 1.9%, and by at most 17%.", "adhesion": "Works of adhesion missed our lab check, on 12 similar pairs, nearly all with Cu. Clean cells at 0 K differed from the measurements, most of which were made hot, by 99% of their size on average (10 too high).", "our_tests_of_these_stacks": "In 12 stacks, longer leads with refined k-points moved the resistance by under 4%, but by 9% through graphene. In eight, denser k-points moved the work by under 1%. Relaxing 4 Å more of each lead moved the work by up to 3%, and the resistance by up to 4% in six joins and by 5, 9 and 21% through three crystalline films. In 11 such stacks drawn at random, a search of twice the effort from another seed found a form over 0.01 J/m² lower once, by 0.08 J/m². The match matters more: Mo(001) | TiN(001) | Mo(001) had about three times the resistance and twice the adhesion with Mo[100] along TiN[110], atom for atom, as with their cube axes aligned, at 8:9 cells. ", "limits": "The film has no vacancies or grain boundaries, and its atoms are at rest, so it lacks a real film's own resistivity, and its resistance needn't rise with its thickness. A real liner is often amorphous, off its formula or oxidised. A small repeat has no widely spaced misfit dislocations, and fixes the crystals' orientation and strain."}, "layers_in_r²SCAN+rVV10": {"lower NiAl": {"crystal": "CsCl type", "surface_cells": 9, "principal_strains_in_the_plane_percent": [1.7, -1.3], "strain_along_the_normal_percent": 0.2}, "2H-MoS2": {"crystal": "2H", "surface_cells": 12, "principal_strains_in_the_plane_percent": [1.3, -1.6], "height_from_its_lowest_atom_to_its_highest_A": 3.38, "mean_and_largest_distance_of_an_atom_from_its_crystal's_site_A": [0.08, 0.17], "least_angle_between_its_closest_rows_and_those_of_the_crystal_below_deg": 14}, "upper NiAl": {"crystal": "CsCl type", "surface_cells": 9, "principal_strains_in_the_plane_percent": [1.7, -1.3], "strain_along_the_normal_percent": 0.2, "least_angle_between_its_closest_rows_and_those_of_the_crystal_below_deg": 14}, "atoms_added_to_the_lower_and_the_upper_lead's_perfect_face": [0, 0]}, "resistance": {"by_method": {"r²SCAN": {"specific_resistance_fOhm_m2": 2.75, "conductance_per_fOhm_m2": 0.2686, "perfect_crystal's_ballistic_conductance_per_fOhm_m2": 1.03, "percent_of_channels_reflected": 73.9, "change_in_the_resistance_on_every_other_k_point_percent": 0.7}, "PBEsol": {"specific_resistance_fOhm_m2": 2.84, "conductance_per_fOhm_m2": 0.2628, "perfect_crystal's_ballistic_conductance_per_fOhm_m2": 1.03, "percent_of_channels_reflected": 74.5, "change_in_the_resistance_on_every_other_k_point_percent": 0.5}, "LAK": {"specific_resistance_fOhm_m2": 2.68, "conductance_per_fOhm_m2": 0.2742, "perfect_crystal's_ballistic_conductance_per_fOhm_m2": 1.03, "percent_of_channels_reflected": 73.4, "change_in_the_resistance_on_every_other_k_point_percent": 1.2}}, "range_across_methods_as_percent_of_their_mean": 5.8, "what_it_adds_to_a_via_of_10_by_10_nm_in_r²SCAN_ohm": 27.5}, "adhesion": {"2H-MoS2 | upper NiAl": {"work_of_adhesion_J_m2": {"r²SCAN+rVV10": 0.7, "rev-vdW-DF2": 0.64, "vdW-DF-cx": 0.79}, "work_functions_of_the_parted_faces_in_r²SCAN+rVV10_eV": {"lower half": 4.83, "upper half": 4.9}}}, "with_copper_for_comparison": {"Cu(111) | one sheet of 2H-MoS2 | Cu(111)": {"specific_resistance_fOhm_m2": {"r²SCAN": 2.29, "PBEsol": 2.54, "LAK": 2.0}, "work_of_adhesion_J_m2": {"r²SCAN+rVV10": 1.05, "rev-vdW-DF2": 0.84, "vdW-DF-cx": 1.01}}}, "bonds_and_charges_in_r²SCAN+rVV10": {"lower NiAl | 2H-MoS2": {"spacing_of_the_two_first_layers_A": 2.35, "their_ranges_of_heights_A": [0.26, 0.25], "pairs_of_the_two_materials": {"Al-S": {"shortest_A": 2.45, "within_2.71_A": {"per_nm2": 4.8, "mean_A": 2.5}}, "Ni-S": {"shortest_A": 2.22, "within_2.82_A": {"per_nm2": 5.8, "mean_A": 2.38}}}, "atoms_at_the_interface": {"lower NiAl": {"Al": {"atoms": 9, "mean_bader_charge_e": 1.73}, "Ni": {"atoms": 9, "mean_bader_charge_e": -1.5}}, "2H-MoS2": {"S": {"atoms": 12, "mean_bader_charge_e": -0.86}}}}, "2H-MoS2 | upper NiAl": {"spacing_of_the_two_first_layers_A": 2.37, "their_ranges_of_heights_A": [0.18, 0.25], "pairs_of_the_two_materials": {"S-Al": {"shortest_A": 2.46, "within_2.71_A": {"per_nm2": 4.8, "mean_A": 2.52}}, "S-Ni": {"shortest_A": 2.24, "within_2.82_A": {"per_nm2": 6.7, "mean_A": 2.47}}}, "atoms_at_the_interface": {"2H-MoS2": {"S": {"atoms": 12, "mean_bader_charge_e": -0.85}}, "upper NiAl": {"Ni": {"atoms": 9, "mean_bader_charge_e": -1.51}, "Al": {"atoms": 9, "mean_bader_charge_e": 1.73}}}}, "the leads' deeper relaxed planes": {"lower NiAl": {"Al": {"atoms": 18, "mean_bader_charge_e": 1.96}, "Ni": {"atoms": 18, "mean_bader_charge_e": -1.91}}, "upper NiAl": {"Ni": {"atoms": 18, "mean_bader_charge_e": -1.9}, "Al": {"atoms": 18, "mean_bader_charge_e": 1.96}}}, "net_bader_charge_e_per_nm2": {"lower NiAl": 2.9, "2H-MoS2": -5.7, "upper NiAl": 2.8}}, "structure": {"about": "The relaxed slab. Its first 36 atoms and its next 36 are perfect crystal, which the lower and the upper lead continue.", "cell_A": [[8.4844, 0.0, 0.0], [2.6282, 12.2943, 0.0], [0.0, 0.0, 38.0]], "atoms_A": [["Al", 4.142, 6.147, 8.526], ["Al", 4.076, 10.245, 8.526], ["Al", 1.381, 2.049, 8.526], ["Al", 1.314, 6.147, 8.526], ["Al", 9.732, 10.245, 8.526], ["Al", 7.037, 2.049, 8.526], ["Al", 6.97, 6.147, 8.526], ["Al", 6.904, 10.245, 8.526], ["Al", 4.209, 2.049, 8.526], ["Ni", 2.762, 4.098, 8.526], ["Ni", 2.695, 8.196, 8.526], ["Ni", 0.0, 0.0, 8.526], ["Ni", 8.418, 4.098, 8.526], ["Ni", 8.351, 8.196, 8.526], ["Ni", 5.656, 0.0, 8.526], ["Ni", 5.59, 4.098, 8.526], ["Ni", 5.523, 8.196, 8.526], ["Ni", 2.828, 0.0, 8.526], ["Al", 4.176, 4.098, 6.5], ["Al", 4.109, 8.196, 6.5], ["Al", 1.414, 0.0, 6.5], ["Al", 1.347, 4.098, 6.5], ["Al", 9.765, 8.196, 6.5], ["Al", 7.07, 0.0, 6.5], ["Al", 7.004, 4.098, 6.5], ["Al", 6.937, 8.196, 6.5], ["Al", 4.242, 0.0, 6.5], ["Ni", 2.795, 2.049, 6.5], ["Ni", 2.728, 6.147, 6.5], ["Ni", 2.662, 10.245, 6.5], ["Ni", 8.451, 2.049, 6.5], ["Ni", 8.384, 6.147, 6.5], ["Ni", 8.318, 10.245, 6.5], ["Ni", 5.623, 2.049, 6.5], ["Ni", 5.556, 6.147, 6.5], ["Ni", 5.49, 10.245, 6.5], ["Ni", 9.868, 11.395, 28.495], ["Ni", 7.173, 3.199, 28.495], ["Ni", 7.106, 7.297, 28.495], ["Ni", 7.04, 11.395, 28.495], ["Ni", 4.345, 3.199, 28.495], ["Ni", 4.278, 7.297, 28.495], ["Ni", 4.211, 11.395, 28.495], ["Ni", 1.517, 3.199, 28.495], ["Ni", 9.934, 7.297, 28.495], ["Al", 8.62, 1.15, 28.495], ["Al", 8.554, 5.248, 28.495], ["Al", 8.487, 9.346, 28.495], ["Al", 5.792, 1.15, 28.495], ["Al", 5.725, 5.248, 28.495], ["Al", 5.659, 9.346, 28.495], ["Al", 2.964, 1.15, 28.495], ["Al", 2.897, 5.248, 28.495], ["Al", 2.831, 9.346, 28.495], ["Ni", 7.206, 1.15, 30.52], ["Ni", 7.14, 5.248, 30.52], ["Ni", 7.073, 9.346, 30.52], ["Ni", 4.378, 1.15, 30.52], ["Ni", 4.311, 5.248, 30.52], ["Ni", 4.245, 9.346, 30.52], ["Ni", 1.55, 1.15, 30.52], ["Ni", 1.483, 5.248, 30.52], ["Ni", 9.901, 9.346, 30.52], ["Al", 8.587, 3.199, 30.52], ["Al", 8.52, 7.297, 30.52], ["Al", 8.454, 11.395, 30.52], ["Al", 5.759, 3.199, 30.52], ["Al", 5.692, 7.297, 30.52], ["Al", 5.626, 11.395, 30.52], ["Al", 2.931, 3.199, 30.52], ["Al", 2.864, 7.297, 30.52], ["Al", 2.797, 11.395, 30.52], ["Al", 1.379, 0.043, 14.604], ["Al", 1.363, 4.058, 14.628], ["Al", 9.702, 8.198, 14.528], ["Al", 9.678, 12.252, 14.58], ["Al", 6.973, 4.086, 14.526], ["Al", 6.924, 8.22, 14.521], ["Al", 4.318, 0.001, 14.484], ["Al", 4.176, 4.174, 14.595], ["Al", 4.172, 8.193, 14.576], ["Ni", 2.706, 10.156, 14.687], ["Ni", 8.365, 2.041, 14.468], ["Ni", 8.278, 6.093, 14.647], ["Ni", 8.321, 10.209, 14.445], ["Ni", 5.634, 2.079, 14.436], ["Ni", 5.59, 6.168, 14.428], ["Ni", 5.548, 10.375, 14.67], ["Ni", 2.948, 2.013, 14.603], ["Ni", 2.615, 6.25, 14.678], ["Al", 4.089, 10.247, 12.629], ["Al", 1.4, 2.052, 12.612], ["Al", 9.782, 6.15, 12.619], ["Al", 9.764, 10.244, 12.575], ["Al", 7.04, 2.057, 12.511], ["Al", 6.987, 6.148, 12.537], ["Al", 6.885, 10.25, 12.554], ["Al", 4.206, 2.053, 12.529], ["Al", 4.096, 6.158, 12.596], ["Ni", 2.699, 8.205, 12.597], ["Ni", 0.007, 0.002, 12.573], ["Ni", 8.438, 4.104, 12.592], ["Ni", 8.337, 8.211, 12.529], ["Ni", 5.694, -0.001, 12.515], ["Ni", 5.559, 4.112, 12.553], ["Ni", 5.517, 8.182, 12.527], ["Ni", 2.813, 0.009, 12.602], ["Ni", 2.754, 4.095, 12.592], ["Al", 4.099, 8.195, 10.548], ["Al", 1.418, -0.002, 10.557], ["Al", 1.351, 4.107, 10.561], ["Al", 9.774, 8.204, 10.55], ["Al", 7.088, 0.005, 10.532], ["Al", 7.01, 4.104, 10.547], ["Al", 6.934, 8.197, 10.529], ["Al", 4.232, -0.002, 10.546], ["Al", 4.159, 4.097, 10.545], ["Ni", 2.721, 6.152, 10.552], ["Ni", 2.674, 10.252, 10.562], ["Ni", 8.473, 2.064, 10.531], ["Ni", 8.401, 6.158, 10.557], ["Ni", 8.323, 10.259, 10.535], ["Ni", 5.62, 2.053, 10.531], ["Ni", 5.54, 6.132, 10.543], ["Ni", 5.476, 10.233, 10.556], ["Ni", 2.779, 2.044, 10.54], ["S", 6.965, 2.686, 16.856], ["S", 3.815, 1.683, 16.802], ["S", 0.87, 0.621, 16.987], ["S", 8.974, 11.923, 16.962], ["S", 5.83, 10.816, 16.871], ["S", 2.805, 9.892, 16.889], ["S", 8.265, 8.833, 16.875], ["S", 5.185, 7.784, 16.921], ["S", 2.215, 6.726, 16.892], ["S", 7.689, 5.783, 16.85], ["S", 4.552, 4.696, 16.979], ["S", 1.515, 3.74, 17.054], ["Mo", 5.636, 1.364, 18.46], ["Mo", 2.706, 0.327, 18.485], ["Mo", 10.793, 11.547, 18.556], ["Mo", 7.664, 10.519, 18.455], ["Mo", 4.564, 9.524, 18.504], ["Mo", 10.087, 8.53, 18.482], ["Mo", 7.063, 7.425, 18.484], ["Mo", 3.982, 6.429, 18.506], ["Mo", 9.373, 5.476, 18.554], ["Mo", 6.394, 4.418, 18.478], ["Mo", 3.349, 3.303, 18.563], ["Mo", 8.75, 2.343, 18.53], ["S", 6.894, 2.659, 20.053], ["S", 3.958, 1.582, 20.147], ["S", 0.952, 0.687, 20.155], ["S", 8.905, 11.911, 20.015], ["S", 5.866, 10.872, 20.003], ["S", 2.818, 9.832, 20.183], ["S", 8.224, 8.832, 20.091], ["S", 5.254, 7.787, 20.021], ["S", 2.202, 6.826, 20.062], ["S", 7.556, 5.719, 20.143], ["S", 4.554, 4.747, 20.125], ["S", 1.495, 3.727, 20.137], ["Ni", 1.485, 5.224, 22.584], ["Ni", 9.911, 9.376, 22.573], ["Ni", 7.238, 1.171, 22.577], ["Ni", 7.22, 5.361, 22.341], ["Ni", 7.172, 9.317, 22.493], ["Ni", 4.276, 1.235, 22.338], ["Ni", 4.373, 5.124, 22.336], ["Ni", 4.134, 9.346, 22.536], ["Ni", 1.469, 1.075, 22.366], ["Al", 2.85, 7.243, 22.444], ["Al", 2.759, 11.394, 22.511], ["Al", 8.587, 3.211, 22.496], ["Al", 8.582, 7.318, 22.523], ["Al", 8.458, 11.45, 22.409], ["Al", 5.832, 3.183, 22.45], ["Al", 5.654, 7.327, 22.409], ["Al", 5.641, 11.344, 22.41], ["Al", 2.864, 3.195, 22.481], ["Ni", 9.971, 7.29, 24.497], ["Ni", 9.835, 11.401, 24.475], ["Ni", 7.174, 3.176, 24.495], ["Ni", 7.086, 7.291, 24.42], ["Ni", 7.035, 11.392, 24.432], ["Ni", 4.35, 3.193, 24.416], ["Ni", 4.284, 7.294, 24.45], ["Ni", 4.226, 11.395, 24.436], ["Ni", 1.508, 3.209, 24.492], ["Al", 2.83, 9.348, 24.511], ["Al", 8.638, 1.146, 24.475], ["Al", 8.537, 5.248, 24.466], ["Al", 8.485, 9.343, 24.493], ["Al", 5.753, 1.151, 24.423], ["Al", 5.74, 5.239, 24.388], ["Al", 5.661, 9.344, 24.419], ["Al", 2.948, 1.146, 24.403], ["Al", 2.936, 5.238, 24.442], ["Ni", 9.896, 9.342, 26.49], ["Ni", 7.193, 1.131, 26.478], ["Ni", 7.124, 5.236, 26.461], ["Ni", 7.057, 9.336, 26.484], ["Ni", 4.372, 1.149, 26.463], ["Ni", 4.323, 5.251, 26.46], ["Ni", 4.264, 9.355, 26.491], ["Ni", 1.564, 1.157, 26.463], ["Ni", 1.491, 5.256, 26.484], ["Al", 2.802, 11.397, 26.475], ["Al", 8.585, 3.196, 26.491], ["Al", 8.511, 7.289, 26.473], ["Al", 8.437, 11.39, 26.477], ["Al", 5.749, 3.194, 26.471], ["Al", 5.694, 7.29, 26.464], ["Al", 5.628, 11.399, 26.462], ["Al", 2.941, 3.202, 26.47], ["Al", 2.88, 7.297, 26.488]]}, "run_times": ["r²SCAN+rVV10 relaxation of a bulk crystal, in our DFT code (2 atoms): 10 s on 8 vCPUs (AMD EPYC).", "r²SCAN+rVV10 relaxation of a bulk crystal, in our DFT code (6 atoms): 23 s on 16 vCPUs (AMD EPYC).", "r²SCAN+rVV10 relaxation of the bulk crystals on their common plane lattice, in our DFT code (6 atoms): 118 s on 16 vCPUs (AMD EPYC).", "search for the stack's forms with the learned potentials PET-MAD-XS and PET-MAD, 2 runs (216 atoms): 1,588 to 2,645 s each on 16 vCPUs (AMD EPYC).", "r²SCAN+rVV10 relaxation of the stack, in our DFT code, 7 runs (212 to 216 atoms): 53 to 82 s each on one H200.", "r²SCAN+rVV10 single point of a strained bulk crystal, in our DFT code (2 atoms): 56 s on 16 vCPUs (AMD EPYC).", "r²SCAN+rVV10 relaxation of the stack, in our DFT code, which ended unfinished (214 atoms): 133 s on one H200.", "r²SCAN+rVV10 single point, in our DFT code, 3 runs (90 to 216 atoms): 51 to 99 s each on one H200.", "r²SCAN+rVV10 relaxation of one of the parted halves, in our DFT code, 2 runs (90 to 126 atoms): 12 to 13 s each on one H200.", "rev-vdW-DF2 relaxation of a bulk crystal, in our DFT code (2 atoms): 13 s on 16 vCPUs (AMD EPYC).", "rev-vdW-DF2 single point, in our DFT code, 3 runs (90 to 216 atoms): 22 to 56 s each on one H200.", "vdW-DF-cx relaxation of a bulk crystal, in our DFT code (2 atoms): 12 s on 16 vCPUs (AMD EPYC).", "vdW-DF-cx single point, in our DFT code, 3 runs (90 to 216 atoms): 21 to 49 s each on one H200.", "r²SCAN transmission in our DFT code (396 atoms): 160 s on one H200.", "PBEsol transmission in our DFT code (396 atoms): 112 s on one H200.", "LAK transmission in our DFT code (396 atoms): 236 s on one H200."]}